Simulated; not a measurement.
{"material": "I4₁/amd Sn(101) on P-62m TaN(11-20)", "family": "joints between two conductors", "design": {"substrate": "TaN", "film": "Sn", "fit": 1}, "method": "One abrupt interface between two stoichiometric slabs in vacuum, at 0 K, with the film strained to the substrate. Indices are on the axes of each space group's standard setting. Each crystal was relaxed beforehand in r²SCAN+rVV10 in VASP. The learned potential PET-MAD ranked its faces and endings, and with D3 chose the arrangement, and but for magnetic metals and some other magnets set the film's thinning and inner displacements and each slab's far face, which DFT holds as they are. r²SCAN+rVV10 in our DFT code (PAW, 480 eV, dipole correction) relaxed up to 6 Å on each side of the interface, and the same atoms of each slab alone, for up to three pairs of endings. The values are those of the pair with the highest work of separation less the cost of its two cuts, which is the potential's less what the bare slabs gain in DFT. That pair's bare substrate is then looked up in a table, made once beforehand, of the slabs that this library's calculations relaxed for the same cut of that face. The lowest in the same cell and on the same k-mesh is taken, unless one on another mesh, or in a smaller cell that tiles this one, is clearly lower. Any with more paired anions is passed over. The table's slab is run as it stands, in this cell and on this k-mesh, and here it's 0.44 J/m² lower than the search's own. So the work of separation, the substrate's bare levels and the contact potential are that slab's. The bare film is the search's own, and may not be its lowest.", "check_against_measurements": {"summary": "The works were compared with published values for 30 pairs. The 6 pairs of solid elements, whose values rest on estimated surface energies, were 0.27 J/m² off (root mean square), but the 24 of a metal on a carbide, nitride or boride, mostly measured as liquid drops and then raised by 28% (the median by which the solid metals' calculated surface energies exceed their liquids' measured surface tensions), were 1.3 J/m² too high on average, and their differences hardly beat predicting none (1.15 against 1.26 J/m²). The work functions of 41 faces, nearly all of elements, were 0.31 eV off, and 0.11 eV too low on average. Works between other compounds, and the distance, are unchecked. About a fifth of the library was added after this comparison: most of its magnets, ordered alloys and semimetals, every crystal of over 24 atoms, and those with Pr, Nd or a noble gas.", "properties": {"work of separation": {"bar": "missed, with an error in a change of 1.18 J/m², against a bar of 0.45 and 1.44 for predicting no change", "least_change_taken_as_resolved": "1.45 J/m²"}, "contact potential": {"bar": "missed, with an error in a change of 0.41 eV, against a bar of 0.30 and 0.82 for predicting no change", "least_change_taken_as_resolved": "0.45 eV"}}}, "warnings": ["Nothing tests how far the two crystals would react in time, or whether this interface could be grown. Other faces, endings or oxygen contents can give very different values."], "caution": "Some of these results are doubtful; see the notes after them.", "substrate": {"formula": "TaN", "space_group": "P-62m", "lattice_lengths_A": [5.193, 5.193, 2.905], "face": "(11-20)", "cells_in_the_ending": 1, "outer_planes_before_relaxing": "N₂, N at 0.5 Å, Ta₃ at 1.0 Å, N₂ at 2.6 Å", "on_the_relaxed_bare_face": "each element's outermost atom lies at a depth of 0.0 Å for N and 0.6 Å for Ta", "bare_work_function_eV": 5.07}, "film": {"formula": "Sn", "space_group": "I4_1/amd", "lattice_lengths_A": [5.836, 5.836, 3.185], "face": "(101)", "cells_in_the_ending": 1, "outer_planes_before_relaxing": "Sn, Sn at 0.7 Å, Sn at 2.8 Å", "note": "The lattice lengths are the unstrained crystal's, and the bare levels the strained film's.", "bare_work_function_eV": 4.22}, "fit": "4 cells of Sn(101) on 3 of TaN(11-20), with [1-1-1] along [0001], in 78.4 Å² and 130 atoms; the film is strained by +3.3% and −2.2% in the plane and −0.2% along its normal", "values": {"work_of_separation_J_per_m2": null, "shortest_distance_across_A": 2.18, "contact_potential_eV": -0.85}, "standard_errors": {}, "definitions": {"work_of_separation_J_per_m2": "The energy to part the interface into two relaxed slabs, with the film still strained.", "shortest_distance_across_A": "The shortest distance between an atom of the substrate and one of the film.", "contact_potential_eV": "The film's work function less the substrate's, on the bare faces that join."}, "search": ["TaN ends, before relaxing and in one cell of its face, in N₂, N at 0.5 Å, Ta₃ at 1.0 Å, N₂ at 2.6 Å", "Sn ends, before relaxing and in one cell of its face, in Sn, Sn at 0.7 Å, Sn at 2.8 Å"], "other_endings": [], "bonding": "shortest distance across 2.18 Å (Sn–N, the film's atom first); contacts within 1.17 times their covalent radii and 0.7 Å of both atoms' shortest: Sn–N 7.7 per nm² at 2.18–2.43 Å", "structure": {"cell_A": [[-8.715, 0.0, 0.0], [-2.905, -8.994, 0.0], [0.0, 0.0, 38.4]], "symbols": "Ta Ta Ta N N N Ta Ta Ta N N N Ta Ta Ta N N N Ta Ta Ta N N N Ta Ta Ta N N N Ta Ta Ta N N N Ta Ta Ta N N N Ta Ta Ta N N N Ta Ta Ta N N N Ta Ta Ta N N N Ta Ta Ta N N N Ta Ta Ta N N N Ta Ta Ta N N N Ta Ta Ta N N N Ta Ta Ta N N N Sn Sn Sn Sn Sn Sn Sn Sn Sn Sn Sn Sn Sn Sn Sn Sn Sn Sn Sn Sn Sn Sn Sn Sn Sn Sn Sn Sn Sn Sn Sn Sn Sn Sn Sn Sn Sn Sn Sn Sn", "substrate_atoms": 90, "positions_from_the_learned_potential_A": [[-8.71, -8.98, 6.57], [-7.26, -2.97, 6.92], [-7.26, -6.0, 6.93], [-8.71, -4.48, 6.83], [-8.72, -1.59, 7.76], [-8.71, -7.39, 7.77], [-8.72, -4.5, 9.2], [-7.26, -7.5, 9.36], [-7.26, -1.49, 9.36], [-8.71, -8.99, 9.93], [-8.71, -6.21, 10.31], [-8.71, -2.78, 10.31], [-8.71, -8.99, 11.93], [-7.26, -3.0, 11.93], [-7.26, -6.0, 11.93], [-8.71, -4.5, 12.48], [-8.71, -1.77, 12.95], [-8.71, -7.23, 12.95], [-8.71, -4.51, 14.52], [-7.26, -7.5, 14.53], [-7.26, -1.5, 14.52], [-8.72, -8.99, 15.13], [-8.7, -6.26, 15.54], [-8.71, -2.76, 15.51], [-8.71, -8.99, 17.17], [-7.27, -2.98, 17.11], [-7.27, -6.02, 17.15], [-8.71, -4.5, 17.74], [-8.72, -1.76, 18.02], [-8.77, -7.24, 18.11], [-5.81, -8.98, 6.57], [-4.36, -2.97, 6.92], [-4.36, -6.0, 6.93], [-5.81, -4.48, 6.83], [-5.81, -1.59, 7.76], [-5.81, -7.39, 7.77], [-5.81, -4.5, 9.2], [-4.36, -7.5, 9.36], [-4.36, -1.49, 9.36], [-5.81, -8.99, 9.93], [-5.81, -6.21, 10.31], [-5.81, -2.78, 10.31], [-5.81, -8.99, 11.93], [-4.36, -3.0, 11.93], [-4.36, -6.0, 11.93], [-5.81, -4.5, 12.48], [-5.81, -1.77, 12.95], [-5.81, -7.23, 12.95], [-5.81, -4.51, 14.54], [-4.36, -7.5, 14.53], [-4.36, -1.5, 14.52], [-2.91, -0.01, 15.13], [-5.81, -6.28, 15.54], [-5.81, -2.73, 15.52], [-5.82, -8.98, 17.16], [-4.36, -3.0, 17.13], [-4.35, -6.01, 17.14], [-5.81, -4.5, 17.68], [-5.82, -1.77, 18.07], [-5.8, -7.23, 18.1], [-2.9, -8.98, 6.57], [-1.45, -2.97, 6.92], [-10.17, -6.0, 6.93], [-2.9, -4.48, 6.83], [-2.91, -1.59, 7.76], [-2.9, -7.39, 7.77], [-2.9, -4.5, 9.2], [-10.16, -7.5, 9.36], [-1.45, -1.49, 9.36], [-11.62, -8.99, 9.93], [-2.9, -6.21, 10.31], [-2.9, -2.78, 10.31], [-2.9, -8.99, 11.93], [-1.45, -3.0, 11.93], [-10.17, -6.0, 11.93], [-2.9, -4.5, 12.48], [-2.9, -1.77, 12.95], [-2.9, -7.23, 12.95], [-2.91, -4.5, 14.52], [-10.17, -7.49, 14.52], [-1.45, -1.51, 14.52], [-8.72, -0.01, 15.13], [-2.92, -6.26, 15.53], [-2.91, -2.75, 15.53], [-8.72, -0.0, 17.17], [-1.44, -2.98, 17.11], [-10.18, -6.0, 17.08], [-2.92, -4.5, 17.73], [-2.89, -1.76, 18.06], [-2.87, -7.22, 18.09], [-0.29, -0.1, 31.83], [-6.14, -6.52, 31.13], [-4.33, -8.08, 29.19], [-7.21, -5.55, 28.41], [-5.45, -7.01, 26.39], [-3.26, -8.97, 25.6], [-6.56, -5.96, 23.69], [-4.38, -7.87, 22.79], [-8.27, -4.51, 20.02], [-5.95, -6.5, 20.16], [-8.28, -4.6, 31.83], [-2.5, -2.02, 31.13], [-9.41, -3.58, 29.19], [-3.58, -1.05, 28.41], [-1.82, -2.51, 26.39], [-8.34, -4.47, 25.6], [-2.98, -1.46, 23.53], [-9.49, -3.44, 22.86], [-4.2, -0.14, 20.98], [-2.1, -1.99, 20.12], [-4.65, -0.1, 31.83], [-10.49, -6.52, 31.13], [-8.68, -8.08, 29.19], [-2.85, -5.55, 28.41], [-9.81, -7.01, 26.39], [-7.62, -8.97, 25.6], [-2.25, -5.91, 23.57], [-8.78, -7.86, 23.01], [-3.45, -4.67, 20.17], [-10.18, -7.06, 19.92], [-3.92, -4.6, 31.83], [-6.86, -2.02, 31.13], [-5.05, -3.58, 29.19], [-7.94, -1.05, 28.41], [-6.18, -2.51, 26.39], [-3.98, -4.47, 25.6], [-7.25, -1.54, 23.65], [-5.07, -3.53, 22.82], [-8.4, -0.54, 21.0], [-6.15, -2.28, 20.16]], "relaxed_positions_A": [[-8.71, -8.98, 6.57], [-7.26, -2.97, 6.92], [-7.26, -6.0, 6.93], [-8.71, -4.48, 6.83], [-8.72, -1.59, 7.76], [-8.71, -7.39, 7.77], [-8.72, -4.5, 9.2], [-7.26, -7.5, 9.36], [-7.26, -1.49, 9.36], [-8.71, -8.99, 9.93], [-8.71, -6.21, 10.31], [-8.71, -2.78, 10.31], [-8.71, -8.99, 11.93], [-7.26, -3.0, 11.93], [-7.26, -6.0, 11.93], [-8.71, -4.5, 12.48], [-8.71, -1.77, 12.95], [-8.71, -7.23, 12.95], [-8.71, -4.5, 14.52], [-7.26, -7.49, 14.53], [-7.26, -1.5, 14.52], [-8.72, -8.99, 15.09], [-8.71, -6.26, 15.53], [-8.71, -2.74, 15.52], [-8.72, -8.98, 17.13], [-7.27, -2.96, 17.12], [-7.26, -6.02, 17.15], [-8.69, -4.5, 17.73], [-8.72, -1.75, 18.01], [-8.77, -7.24, 18.09], [-5.81, -8.98, 6.57], [-4.36, -2.97, 6.92], [-4.36, -6.0, 6.93], [-5.81, -4.48, 6.83], [-5.81, -1.59, 7.76], [-5.81, -7.39, 7.77], [-5.81, -4.5, 9.2], [-4.36, -7.5, 9.36], [-4.36, -1.49, 9.36], [-5.81, -8.99, 9.93], [-5.81, -6.21, 10.31], [-5.81, -2.78, 10.31], [-5.81, -8.99, 11.93], [-4.36, -3.0, 11.93], [-4.36, -6.0, 11.93], [-5.81, -4.5, 12.48], [-5.81, -1.77, 12.95], [-5.81, -7.23, 12.95], [-5.81, -4.5, 14.53], [-4.36, -7.5, 14.53], [-4.36, -1.5, 14.52], [-2.91, 0.0, 15.1], [-5.81, -6.27, 15.54], [-5.8, -2.72, 15.53], [-5.81, -8.98, 17.14], [-4.35, -3.0, 17.13], [-4.35, -5.99, 17.14], [-5.8, -4.5, 17.65], [-5.81, -1.77, 18.08], [-5.8, -7.22, 18.11], [-2.9, -8.98, 6.57], [-1.45, -2.97, 6.92], [-10.17, -6.0, 6.93], [-2.9, -4.48, 6.83], [-2.91, -1.59, 7.76], [-2.9, -7.39, 7.77], [-2.9, -4.5, 9.2], [-10.16, -7.5, 9.36], [-1.45, -1.49, 9.36], [-11.62, -8.99, 9.93], [-2.9, -6.21, 10.31], [-2.9, -2.78, 10.31], [-2.9, -8.99, 11.93], [-1.45, -3.0, 11.93], [-10.17, -6.0, 11.93], [-2.9, -4.5, 12.48], [-2.9, -1.77, 12.95], [-2.9, -7.23, 12.95], [-2.91, -4.5, 14.53], [-10.17, -7.49, 14.52], [-1.45, -1.51, 14.52], [-8.71, -0.0, 15.08], [-2.92, -6.27, 15.52], [-2.91, -2.72, 15.53], [-8.72, -0.01, 17.12], [-1.45, -2.96, 17.12], [-10.18, -5.99, 17.08], [-2.9, -4.49, 17.64], [-2.91, -1.76, 18.08], [-2.88, -7.21, 18.08], [-0.58, -0.14, 31.9], [-6.42, -6.55, 31.2], [-4.61, -8.11, 29.26], [-7.5, -5.58, 28.48], [-5.74, -7.04, 26.46], [-3.55, -9.0, 25.67], [-6.75, -6.06, 23.79], [-4.57, -8.02, 22.94], [-8.44, -4.46, 20.0], [-6.14, -6.58, 20.17], [-8.56, -4.63, 31.9], [-2.79, -2.05, 31.2], [-9.7, -3.62, 29.26], [-3.87, -1.08, 28.48], [-2.11, -2.54, 26.46], [-8.63, -4.5, 25.67], [-3.23, -1.59, 23.73], [-9.68, -3.43, 23.04], [-4.23, -0.18, 21.19], [-2.33, -2.23, 20.16], [-4.93, -0.14, 31.9], [-10.78, -6.55, 31.2], [-8.97, -8.11, 29.26], [-3.14, -5.58, 28.48], [-10.09, -7.04, 26.46], [-7.9, -9.0, 25.67], [-2.55, -5.91, 23.52], [-9.01, -7.83, 23.07], [-3.79, -4.8, 20.88], [-10.34, -7.04, 19.93], [-4.21, -4.63, 31.9], [-7.15, -2.05, 31.2], [-5.34, -3.62, 29.26], [-8.22, -1.08, 28.48], [-6.46, -2.54, 26.46], [-4.27, -4.5, 25.67], [-7.49, -1.51, 23.7], [-5.39, -3.56, 23.01], [-8.65, -0.57, 20.98], [-6.26, -2.21, 20.19]], "largest_force_eV_per_A": 0.041}, "notes_on_the_results": {"warnings": ["Alone, the slab of TaN has rearranged, moving an atom of Ta by 1.5 Å. Its bare levels are that slab's, and the work is measured against it.", "The method joins the film to the table's slab again only where under 0.5 J/m² of work is left, so this joined cell is the search's own, and may not be the lowest. A lower one would have a higher work, and could have another line-up and dipole.", "The comparison with measurements had each search's own bare slabs and joined cell, so it doesn't test a work that is found this way."], "why_null": "Values of work_of_separation_J_per_m2 that aren't known to be sound are left out."}, "run_times": ["structure search with the learned potential PET-MAD and D3 (130 atoms): 194 s on 16 vCPUs (AMD EPYC).", "r²SCAN+rVV10 relaxation of a slab in our DFT code, 3 runs (40 to 130 atoms): 58 to 925 s each on 16 vCPUs (AMD EPYC, Intel Xeon).", "r²SCAN+rVV10 single point of a slab in our DFT code, 3 runs (40 to 130 atoms): 30 to 472 s each on 16 vCPUs (AMD EPYC).", "r²SCAN+rVV10 single point of the table's slab in our DFT code (90 atoms): 121 s on 16 vCPUs (Intel Xeon)."]}